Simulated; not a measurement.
{"material": "Sc in Au", "family": "solutes and stacking faults in silver and gold", "design": {"metal": "Au", "solute": "Sc"}, "subject": "A solute's effect on the intrinsic stacking fault of an fcc metal", "method": "The DFT code: r²SCAN with PAW at 420 eV and Gaussian smearing of 0.2 eV, extrapolated to none. Periodic stacks of six close-packed layers of four atoms, with and without an intrinsic fault, have their atoms relaxed in a fixed cell, on a mesh of 15×15×5 k-points, or 17×17×6 in Cu. A solute's volume comes from the stress in a cube of 108 atoms, which the learned potential PET-OMat relaxes first. It has 6×6×6 k-points, or 3×3×3 where a solute off centre leaves too little symmetry, which moved three solutes' volumes by 0.3 to 0.8 Å³. Solutes from Ti to Co, Nb to Ru and Ta to Os are given a starting spin. If PET-OMat finds that a rattle lowers any stack with the solute, all four start from its rattled minima. Those stacks, and the ones with spin in Ag or Au, have 11×11×4 k-points, or 13×13×5 in Cu.", "check_against_measurements": {"summary": "Six pure metals' faults were compared with the medians of electron microscopy's values (among them Cockayne 1971, Stobbs 1971, Jenkins 1972, Carter 1977, Mills 1989 and Balk 2001), and the ratio between two of them was about 30% off. Five solutes' slopes were 1.6 mJ/m² off for each at.%, against 2.7 for predicting no change: Sn in Ag (Ruff 1967), and in Cu, where ours were all steeper, Al (Carter 1977 and others), Mn (Phil. Mag. A 56, 161, 1987), Zn (Howie 1961) and Ge (J. Phys. Soc. Japan 18 Suppl. II, 118, 1963), the last two being single alloys of 8 to 10 at.% that we set against other studies' pure Cu. A sixth, Mg in Al (Kritzinger 1967), whose measured change is within its own error, was missed by 36. Those slopes took the pure metal as the zero. After tests in thicker stacks the third layer replaced it, and the same five are then 0.95 mJ/m² off, which is no fresh test. Differences between solutes were tested only within Cu, while nothing checks a solute in Au or the added volume.", "properties": {"slope of the stacking-fault energy": {"bar": "missed, with an error of 1.6 mJ/m² on five solutes in Cu and Ag, which is just at the bar and beats the 2.7 of predicting no change, though counting an imprecise measurement in Al would make both about 15, and the slope's zero has since been changed", "least_change_taken_as_resolved": "2.4 mJ/m² per at.%"}}}, "limits": "All is at 0 K. The solute takes the place of a metal atom and lies at random, so it doesn't gather at the fault, and whether it would dissolve or precipitate isn't tested. Each solute has six images of itself two bond lengths away in its layer, with their spins parallel. The third layer is the slope's zero, which leaves out whatever the solute does from afar, as by swelling the lattice. For six solutes in Cu, five of them picked since their third layer lay far from the pure metal's value, stacks of twelve layers gave slopes within 1.0 mJ/m² of these with their own farthest layer as the zero, and within 2.6 with the pure metal as the zero. All four slopes that were checked in Cu were 0.4 to 1.2 mJ/m² too negative, so the sign of a slope smaller than that is unsure. A solute with spin starts from one state in each cell, and no lower one is sought. In the DFT code, another start lowered the unrelaxed stack with the solute beside the fault by 0.04 to 0.06 eV for Ti in Ag, by 0.02 for V in Au, and by under 0.01 for six other pairs. There 0.01 eV is 0.4 mJ/m² in the slope, so the sign of Ti's in Ag is unsure.", "values": [{"property": "volume that one dissolved atom adds", "value": 1.722, "unit": "Å³"}, {"property": "stacking-fault energy of the pure metal", "value": 32.428, "unit": "mJ/m²"}, {"property": "slope of the stacking-fault energy", "value": 0.503, "unit": "mJ/m² per at.%"}], "report": "Au is fcc here, with a = 4.124 Å and a bulk modulus of 153 GPa.\nIn the grain, Sc (in place of one Au, 12 neighbours at 2.90 Å and the next at 4.13) changes the volume by +1.72 Å³, or +10% of one Au atom's. The learned potential PET-OMat relaxed that cell, and r²SCAN's forces on it were too small to ask for a further step.\nAt 0 K, the intrinsic stacking fault of pure Au costs 32.4 mJ/m². With Sc as a quarter of the first, second or third layer from the fault, it costs 31.5, 17.6 or 21.5. In so thin a stack the solute's images can shift all three alike, so the third is taken as the zero. A random solution has the first two's differences from it on both sides of the fault, so each at.% changes the fault's energy by +0.50 mJ/m².", "cells": [{"cell": "clean grain", "dft_version": "0.2.0", "k_mesh": [6, 6, 6], "energy_eV": -1421658.4147126144, "stress_GPa": [[-0.0061, 0.0, 0.0], [0.0, -0.0061, 0.0], [0.0, 0.0, -0.0061]], "total_site_moment_bohr_magnetons": 0.0, "start_made_by": "the ideal lattice", "start_angstrom": {"symbols": ["Au", "Au", "Au", "Au", "Au", "Au", "Au", "Au", "Au", "Au", "Au", "Au", "Au", "Au", "Au", "Au", "Au", "Au", "Au", "Au", "Au", "Au", "Au", "Au", "Au", "Au", "Au", "Au", "Au", "Au", "Au", "Au", "Au", "Au", "Au", "Au", "Au", "Au", "Au", "Au", "Au", "Au", "Au", "Au", "Au", "Au", "Au", "Au", "Au", "Au", "Au", "Au", "Au", "Au", "Au", "Au", "Au", "Au", "Au", "Au", "Au", "Au", "Au", "Au", "Au", "Au", "Au", "Au", "Au", "Au", "Au", "Au", "Au", "Au", "Au", "Au", "Au", "Au", "Au", "Au", "Au", "Au", "Au", "Au", "Au", "Au", "Au", "Au", "Au", "Au", "Au", "Au", "Au", "Au", "Au", "Au", "Au", "Au", "Au", "Au", "Au", "Au", "Au", "Au", "Au", "Au", "Au", "Au"], "cell": [[12.3729, 0.0, 0.0], [0.0, 12.3729, 0.0], [0.0, 0.0, 12.3729]], "positions": [[0.0, 0.0, 0.0], [0.0, 2.06215, 2.06215], [2.06215, 0.0, 2.06215], [2.06215, 2.06215, 0.0], [0.0, 0.0, 4.1243], [0.0, 2.06215, 6.18645], [2.06215, 0.0, 6.18645], [2.06215, 2.06215, 4.1243], [0.0, 0.0, 8.2486], [0.0, 2.06215, 10.31075], [2.06215, 0.0, 10.31075], [2.06215, 2.06215, 8.2486], [0.0, 4.1243, 0.0], [0.0, 6.18645, 2.06215], [2.06215, 4.1243, 2.06215], [2.06215, 6.18645, 0.0], [0.0, 4.1243, 4.1243], [0.0, 6.18645, 6.18645], [2.06215, 4.1243, 6.18645], [2.06215, 6.18645, 4.1243], [0.0, 4.1243, 8.2486], [0.0, 6.18645, 10.31075], [2.06215, 4.1243, 10.31075], [2.06215, 6.18645, 8.2486], [0.0, 8.2486, 0.0], [0.0, 10.31075, 2.06215], [2.06215, 8.2486, 2.06215], [2.06215, 10.31075, 0.0], [0.0, 8.2486, 4.1243], [0.0, 10.31075, 6.18645], [2.06215, 8.2486, 6.18645], [2.06215, 10.31075, 4.1243], [0.0, 8.2486, 8.2486], [0.0, 10.31075, 10.31075], [2.06215, 8.2486, 10.31075], [2.06215, 10.31075, 8.2486], [4.1243, 0.0, 0.0], [4.1243, 2.06215, 2.06215], [6.18645, 0.0, 2.06215], [6.18645, 2.06215, 0.0], [4.1243, 0.0, 4.1243], [4.1243, 2.06215, 6.18645], [6.18645, 0.0, 6.18645], [6.18645, 2.06215, 4.1243], [4.1243, 0.0, 8.2486], [4.1243, 2.06215, 10.31075], [6.18645, 0.0, 10.31075], [6.18645, 2.06215, 8.2486], [4.1243, 4.1243, 0.0], [4.1243, 6.18645, 2.06215], [6.18645, 4.1243, 2.06215], [6.18645, 6.18645, 0.0], [4.1243, 4.1243, 4.1243], [4.1243, 6.18645, 6.18645], [6.18645, 4.1243, 6.18645], [6.18645, 6.18645, 4.1243], [4.1243, 4.1243, 8.2486], [4.1243, 6.18645, 10.31075], [6.18645, 4.1243, 10.31075], [6.18645, 6.18645, 8.2486], [4.1243, 8.2486, 0.0], [4.1243, 10.31075, 2.06215], [6.18645, 8.2486, 2.06215], [6.18645, 10.31075, 0.0], [4.1243, 8.2486, 4.1243], [4.1243, 10.31075, 6.18645], [6.18645, 8.2486, 6.18645], [6.18645, 10.31075, 4.1243], [4.1243, 8.2486, 8.2486], [4.1243, 10.31075, 10.31075], [6.18645, 8.2486, 10.31075], [6.18645, 10.31075, 8.2486], [8.2486, 0.0, 0.0], [8.2486, 2.06215, 2.06215], [10.31075, 0.0, 2.06215], [10.31075, 2.06215, 0.0], [8.2486, 0.0, 4.1243], [8.2486, 2.06215, 6.18645], [10.31075, 0.0, 6.18645], [10.31075, 2.06215, 4.1243], [8.2486, 0.0, 8.2486], [8.2486, 2.06215, 10.31075], [10.31075, 0.0, 10.31075], [10.31075, 2.06215, 8.2486], [8.2486, 4.1243, 0.0], [8.2486, 6.18645, 2.06215], [10.31075, 4.1243, 2.06215], [10.31075, 6.18645, 0.0], [8.2486, 4.1243, 4.1243], [8.2486, 6.18645, 6.18645], [10.31075, 4.1243, 6.18645], [10.31075, 6.18645, 4.1243], [8.2486, 4.1243, 8.2486], [8.2486, 6.18645, 10.31075], [10.31075, 4.1243, 10.31075], [10.31075, 6.18645, 8.2486], [8.2486, 8.2486, 0.0], [8.2486, 10.31075, 2.06215], [10.31075, 8.2486, 2.06215], [10.31075, 10.31075, 0.0], [8.2486, 8.2486, 4.1243], [8.2486, 10.31075, 6.18645], [10.31075, 8.2486, 6.18645], [10.31075, 10.31075, 4.1243], [8.2486, 8.2486, 8.2486], [8.2486, 10.31075, 10.31075], [10.31075, 8.2486, 10.31075], [10.31075, 10.31075, 8.2486]]}, "relaxed_by_dft_angstrom": {"symbols": ["Au", "Au", "Au", "Au", "Au", "Au", "Au", "Au", "Au", "Au", "Au", "Au", "Au", "Au", "Au", "Au", "Au", "Au", "Au", "Au", "Au", "Au", "Au", "Au", "Au", "Au", "Au", "Au", "Au", "Au", "Au", "Au", "Au", "Au", "Au", "Au", "Au", "Au", "Au", "Au", "Au", "Au", "Au", "Au", "Au", "Au", "Au", "Au", "Au", "Au", "Au", "Au", "Au", "Au", "Au", "Au", "Au", "Au", "Au", "Au", "Au", "Au", "Au", "Au", "Au", "Au", "Au", "Au", "Au", "Au", "Au", "Au", "Au", "Au", "Au", "Au", "Au", "Au", "Au", "Au", "Au", "Au", "Au", "Au", "Au", "Au", "Au", "Au", "Au", "Au", "Au", "Au", "Au", "Au", "Au", "Au", "Au", "Au", "Au", "Au", "Au", "Au", "Au", "Au", "Au", "Au", "Au", "Au"], "cell": [[12.3729, 0.0, 0.0], [0.0, 12.3729, 0.0], [0.0, 0.0, 12.3729]], "positions": [[0.0, 0.0, 0.0], [0.0, 2.06215, 2.06215], [2.06215, 0.0, 2.06215], [2.06215, 2.06215, 0.0], [0.0, 0.0, 4.1243], [0.0, 2.06215, 6.18645], [2.06215, 0.0, 6.18645], [2.06215, 2.06215, 4.1243], [0.0, 0.0, 8.2486], [0.0, 2.06215, 10.31075], [2.06215, 0.0, 10.31075], [2.06215, 2.06215, 8.2486], [0.0, 4.1243, 0.0], [0.0, 6.18645, 2.06215], [2.06215, 4.1243, 2.06215], [2.06215, 6.18645, 0.0], [0.0, 4.1243, 4.1243], [0.0, 6.18645, 6.18645], [2.06215, 4.1243, 6.18645], [2.06215, 6.18645, 4.1243], [0.0, 4.1243, 8.2486], [0.0, 6.18645, 10.31075], [2.06215, 4.1243, 10.31075], [2.06215, 6.18645, 8.2486], [0.0, 8.2486, 0.0], [0.0, 10.31075, 2.06215], [2.06215, 8.2486, 2.06215], [2.06215, 10.31075, 0.0], [0.0, 8.2486, 4.1243], [0.0, 10.31075, 6.18645], [2.06215, 8.2486, 6.18645], [2.06215, 10.31075, 4.1243], [0.0, 8.2486, 8.2486], [0.0, 10.31075, 10.31075], [2.06215, 8.2486, 10.31075], [2.06215, 10.31075, 8.2486], [4.1243, 0.0, 0.0], [4.1243, 2.06215, 2.06215], [6.18645, 0.0, 2.06215], [6.18645, 2.06215, 0.0], [4.1243, 0.0, 4.1243], [4.1243, 2.06215, 6.18645], [6.18645, 0.0, 6.18645], [6.18645, 2.06215, 4.1243], [4.1243, 0.0, 8.2486], [4.1243, 2.06215, 10.31075], [6.18645, 0.0, 10.31075], [6.18645, 2.06215, 8.2486], [4.1243, 4.1243, 0.0], [4.1243, 6.18645, 2.06215], [6.18645, 4.1243, 2.06215], [6.18645, 6.18645, 0.0], [4.1243, 4.1243, 4.1243], [4.1243, 6.18645, 6.18645], [6.18645, 4.1243, 6.18645], [6.18645, 6.18645, 4.1243], [4.1243, 4.1243, 8.2486], [4.1243, 6.18645, 10.31075], [6.18645, 4.1243, 10.31075], [6.18645, 6.18645, 8.2486], [4.1243, 8.2486, 0.0], [4.1243, 10.31075, 2.06215], [6.18645, 8.2486, 2.06215], [6.18645, 10.31075, 0.0], [4.1243, 8.2486, 4.1243], [4.1243, 10.31075, 6.18645], [6.18645, 8.2486, 6.18645], [6.18645, 10.31075, 4.1243], [4.1243, 8.2486, 8.2486], [4.1243, 10.31075, 10.31075], [6.18645, 8.2486, 10.31075], [6.18645, 10.31075, 8.2486], [8.2486, 0.0, 0.0], [8.2486, 2.06215, 2.06215], [10.31075, 0.0, 2.06215], [10.31075, 2.06215, 0.0], [8.2486, 0.0, 4.1243], [8.2486, 2.06215, 6.18645], [10.31075, 0.0, 6.18645], [10.31075, 2.06215, 4.1243], [8.2486, 0.0, 8.2486], [8.2486, 2.06215, 10.31075], [10.31075, 0.0, 10.31075], [10.31075, 2.06215, 8.2486], [8.2486, 4.1243, 0.0], [8.2486, 6.18645, 2.06215], [10.31075, 4.1243, 2.06215], [10.31075, 6.18645, 0.0], [8.2486, 4.1243, 4.1243], [8.2486, 6.18645, 6.18645], [10.31075, 4.1243, 6.18645], [10.31075, 6.18645, 4.1243], [8.2486, 4.1243, 8.2486], [8.2486, 6.18645, 10.31075], [10.31075, 4.1243, 10.31075], [10.31075, 6.18645, 8.2486], [8.2486, 8.2486, 0.0], [8.2486, 10.31075, 2.06215], [10.31075, 8.2486, 2.06215], [10.31075, 10.31075, 0.0], [8.2486, 8.2486, 4.1243], [8.2486, 10.31075, 6.18645], [10.31075, 8.2486, 6.18645], [10.31075, 10.31075, 4.1243], [8.2486, 8.2486, 8.2486], [8.2486, 10.31075, 10.31075], [10.31075, 8.2486, 10.31075], [10.31075, 10.31075, 8.2486]]}}, {"cell": "grain with one Sc", "site": "in place of one Au, 12 neighbours at 2.90 Å and the next at 4.13", "energy_from_the_grain_eV": 0.0, "k_mesh": [6, 6, 6], "energy_eV": -1410638.0095709949, "stress_GPa": [[-0.145, 0.0, -0.0], [0.0, -0.145, -0.0], [-0.0, -0.0, -0.145]], "total_site_moment_bohr_magnetons": 0.0, "start_made_by": "relaxation in the learned potential PET-OMat", "start_angstrom": {"symbols": ["Sc", "Au", "Au", "Au", "Au", "Au", "Au", "Au", "Au", "Au", "Au", "Au", "Au", "Au", "Au", "Au", "Au", "Au", "Au", "Au", "Au", "Au", "Au", "Au", "Au", "Au", "Au", "Au", "Au", "Au", "Au", "Au", "Au", "Au", "Au", "Au", "Au", "Au", "Au", "Au", "Au", "Au", "Au", "Au", "Au", "Au", "Au", "Au", "Au", "Au", "Au", "Au", "Au", "Au", "Au", "Au", "Au", "Au", "Au", "Au", "Au", "Au", "Au", "Au", "Au", "Au", "Au", "Au", "Au", "Au", "Au", "Au", "Au", "Au", "Au", "Au", "Au", "Au", "Au", "Au", "Au", "Au", "Au", "Au", "Au", "Au", "Au", "Au", "Au", "Au", "Au", "Au", "Au", "Au", "Au", "Au", "Au", "Au", "Au", "Au", "Au", "Au", "Au", "Au", "Au", "Au", "Au", "Au"], "cell": [[12.3729, 0.0, 0.0], [0.0, 12.3729, 0.0], [0.0, 0.0, 12.3729]], "positions": [[0.001141, 0.002503, 0.005775], [0.001141, 2.053378, 2.05665], [2.052017, 0.002503, 2.05665], [2.052017, 2.053378, 0.005775], [0.001141, 0.002503, 4.138126], [0.001141, 2.066711, 6.192225], [2.06535, 0.002503, 6.192225], [2.063481, 2.064843, 4.129048], [0.001141, 0.002503, 8.246325], [0.001141, 2.053378, 10.3278], [2.052017, 0.002503, 10.3278], [2.063481, 2.064843, 8.255402], [0.001141, 4.134854, 0.005775], [0.001141, 6.188953, 2.069983], [2.063481, 4.125776, 2.068115], [2.06535, 6.188953, 0.005775], [0.001141, 4.134389, 4.137661], [0.001141, 6.188953, 6.192225], [2.065442, 4.126966, 6.192225], [2.065442, 6.188953, 4.130238], [0.001141, 4.134389, 8.246789], [0.001141, 6.188953, 10.314467], [2.063481, 4.125776, 10.316335], [2.065442, 6.188953, 8.254212], [0.001141, 8.243053, 0.005775], [0.001141, 10.324528, 2.05665], [2.063481, 8.25213, 2.068115], [2.052017, 10.324528, 0.005775], [0.001141, 8.243517, 4.137661], [0.001141, 10.311195, 6.192225], [2.065442, 8.25094, 6.192225], [2.063481, 10.313063, 4.129048], [0.001141, 8.243517, 8.246789], [0.001141, 10.324528, 10.3278], [2.063481, 8.25213, 10.316335], [2.063481, 10.313063, 8.255402], [4.133492, 0.002503, 0.005775], [4.124415, 2.064843, 2.068115], [6.187591, 0.002503, 2.069983], [6.187591, 2.066711, 0.005775], [4.133028, 0.002503, 4.137661], [4.125605, 2.066803, 6.192225], [6.187591, 0.002503, 6.192225], [6.187591, 2.066803, 4.130238], [4.133028, 0.002503, 8.246789], [4.124415, 2.064843, 10.316335], [6.187591, 0.002503, 10.314467], [6.187591, 2.066803, 8.254212], [4.133028, 4.134389, 0.005775], [4.125605, 6.188953, 2.070075], [6.187591, 4.126966, 2.070075], [6.187591, 6.188953, 0.005775], [4.124714, 4.126076, 4.129348], [4.126004, 6.188953, 6.192225], [6.187591, 4.127366, 6.192225], [6.187591, 6.188953, 4.130638], [4.124714, 4.126076, 8.255102], [4.125605, 6.188953, 10.314375], [6.187591, 4.126966, 10.314375], [6.187591, 6.188953, 8.253813], [4.133028, 8.243517, 0.005775], [4.124415, 10.313063, 2.068115], [6.187591, 8.25094, 2.070075], [6.187591, 10.311195, 0.005775], [4.124714, 8.251831, 4.129348], [4.125605, 10.311103, 6.192225], [6.187591, 8.250541, 6.192225], [6.187591, 10.311103, 4.130238], [4.124714, 8.251831, 8.255102], [4.124415, 10.313063, 10.316335], [6.187591, 8.25094, 10.314375], [6.187591, 10.311103, 8.254212], [8.241691, 0.002503, 0.005775], [8.250768, 2.064843, 2.068115], [10.323166, 0.002503, 2.05665], [10.323166, 2.053378, 0.005775], [8.242155, 0.002503, 4.137661], [8.249578, 2.066803, 6.192225], [10.309833, 0.002503, 6.192225], [10.311701, 2.064843, 4.129048], [8.242155, 0.002503, 8.246789], [8.250768, 2.064843, 10.316335], [10.323166, 0.002503, 10.3278], [10.311701, 2.064843, 8.255402], [8.242155, 4.134389, 0.005775], [8.249578, 6.188953, 2.070075], [10.311701, 4.125776, 2.068115], [10.309833, 6.188953, 0.005775], [8.250469, 4.126076, 4.129348], [8.249179, 6.188953, 6.192225], [10.309741, 4.126966, 6.192225], [10.309741, 6.188953, 4.130238], [8.250469, 4.126076, 8.255102], [8.249578, 6.188953, 10.314375], [10.311701, 4.125776, 10.316335], [10.309741, 6.188953, 8.254212], [8.242155, 8.243517, 0.005775], [8.250768, 10.313063, 2.068115], [10.311701, 8.25213, 2.068115], [10.323166, 10.324528, 0.005775], [8.250469, 8.251831, 4.129348], [8.249578, 10.311103, 6.192225], [10.309741, 8.25094, 6.192225], [10.311701, 10.313063, 4.129048], [8.250469, 8.251831, 8.255102], [8.250768, 10.313063, 10.316335], [10.311701, 8.25213, 10.316335], [10.311701, 10.313063, 8.255402]]}, "relaxed_by_dft_angstrom": {"symbols": ["Sc", "Au", "Au", "Au", "Au", "Au", "Au", "Au", "Au", "Au", "Au", "Au", "Au", "Au", "Au", "Au", "Au", "Au", "Au", "Au", "Au", "Au", "Au", "Au", "Au", "Au", "Au", "Au", "Au", "Au", "Au", "Au", "Au", "Au", "Au", "Au", "Au", "Au", "Au", "Au", "Au", "Au", "Au", "Au", "Au", "Au", "Au", "Au", "Au", "Au", "Au", "Au", "Au", "Au", "Au", "Au", "Au", "Au", "Au", "Au", "Au", "Au", "Au", "Au", "Au", "Au", "Au", "Au", "Au", "Au", "Au", "Au", "Au", "Au", "Au", "Au", "Au", "Au", "Au", "Au", "Au", "Au", "Au", "Au", "Au", "Au", "Au", "Au", "Au", "Au", "Au", "Au", "Au", "Au", "Au", "Au", "Au", "Au", "Au", "Au", "Au", "Au", "Au", "Au", "Au", "Au", "Au", "Au"], "cell": [[12.3729, 0.0, 0.0], [0.0, 12.3729, 0.0], [0.0, 0.0, 12.3729]], "positions": [[0.001141, 0.002503, 0.005775], [0.001141, 2.053378, 2.05665], [2.052016, 0.002503, 2.05665], [2.052016, 2.053378, 0.005775], [0.001141, 0.002503, 4.138126], [0.001141, 2.066711, 6.192225], [2.065349, 0.002503, 6.192225], [2.063481, 2.064843, 4.129048], [0.001141, 0.002503, 8.246325], [0.001141, 2.053378, 10.3278], [2.052016, 0.002503, 10.3278], [2.063481, 2.064843, 8.255402], [0.001141, 4.134854, 0.005775], [0.001141, 6.188953, 2.069983], [2.063481, 4.125776, 2.068115], [2.065349, 6.188953, 0.005775], [0.001141, 4.134389, 4.137661], [0.001141, 6.188953, 6.192225], [2.065441, 4.126966, 6.192225], [2.065441, 6.188953, 4.130238], [0.001141, 4.134389, 8.246789], [0.001141, 6.188953, 10.314467], [2.063481, 4.125776, 10.316335], [2.065441, 6.188953, 8.254212], [0.001141, 8.243053, 0.005775], [0.001141, 10.324528, 2.05665], [2.063481, 8.25213, 2.068115], [2.052016, 10.324528, 0.005775], [0.001141, 8.243517, 4.137661], [0.001141, 10.311195, 6.192225], [2.065441, 8.25094, 6.192225], [2.063481, 10.313063, 4.129048], [0.001141, 8.243517, 8.246789], [0.001141, 10.324528, 10.3278], [2.063481, 8.25213, 10.316335], [2.063481, 10.313063, 8.255402], [4.133492, 0.002503, 0.005775], [4.124414, 2.064843, 2.068115], [6.187591, 0.002503, 2.069983], [6.187591, 2.066711, 0.005775], [4.133027, 0.002503, 4.137661], [4.125604, 2.066803, 6.192225], [6.187591, 0.002503, 6.192225], [6.187591, 2.066803, 4.130238], [4.133027, 0.002503, 8.246789], [4.124414, 2.064843, 10.316335], [6.187591, 0.002503, 10.314467], [6.187591, 2.066803, 8.254212], [4.133027, 4.134389, 0.005775], [4.125604, 6.188953, 2.070075], [6.187591, 4.126966, 2.070075], [6.187591, 6.188953, 0.005775], [4.124714, 4.126076, 4.129348], [4.126004, 6.188953, 6.192225], [6.187591, 4.127366, 6.192225], [6.187591, 6.188953, 4.130638], [4.124714, 4.126076, 8.255102], [4.125604, 6.188953, 10.314375], [6.187591, 4.126966, 10.314375], [6.187591, 6.188953, 8.253813], [4.133027, 8.243517, 0.005775], [4.124414, 10.313063, 2.068115], [6.187591, 8.25094, 2.070075], [6.187591, 10.311195, 0.005775], [4.124714, 8.25183, 4.129348], [4.125604, 10.311103, 6.192225], [6.187591, 8.250541, 6.192225], [6.187591, 10.311103, 4.130238], [4.124714, 8.25183, 8.255102], [4.124414, 10.313063, 10.316335], [6.187591, 8.25094, 10.314375], [6.187591, 10.311103, 8.254212], [8.241691, 0.002503, 0.005775], [8.250768, 2.064843, 2.068115], [10.323166, 0.002503, 2.05665], [10.323166, 2.053378, 0.005775], [8.242155, 0.002503, 4.137661], [8.249578, 2.066803, 6.192225], [10.309833, 0.002503, 6.192225], [10.311701, 2.064843, 4.129048], [8.242155, 0.002503, 8.246789], [8.250768, 2.064843, 10.316335], [10.323166, 0.002503, 10.3278], [10.311701, 2.064843, 8.255402], [8.242155, 4.134389, 0.005775], [8.249578, 6.188953, 2.070075], [10.311701, 4.125776, 2.068115], [10.309833, 6.188953, 0.005775], [8.250469, 4.126076, 4.129348], [8.249179, 6.188953, 6.192225], [10.309741, 4.126966, 6.192225], [10.309741, 6.188953, 4.130238], [8.250469, 4.126076, 8.255102], [8.249578, 6.188953, 10.314375], [10.311701, 4.125776, 10.316335], [10.309741, 6.188953, 8.254212], [8.242155, 8.243517, 0.005775], [8.250768, 10.313063, 2.068115], [10.311701, 8.25213, 2.068115], [10.323166, 10.324528, 0.005775], [8.250469, 8.25183, 4.129348], [8.249578, 10.311103, 6.192225], [10.309741, 8.25094, 6.192225], [10.311701, 10.313063, 4.129048], [8.250469, 8.25183, 8.255102], [8.250768, 10.313063, 10.316335], [10.311701, 8.25213, 10.316335], [10.311701, 10.313063, 8.255402]]}}, {"cell": "close-packed stack, pure, with no fault", "dft_version": "0.2.0", "k_mesh": [15, 15, 5], "energy_eV": -315924.10330173257, "stress_GPa": [[-0.015, 0.0, -0.0], [0.0, -0.015, -0.0], [-0.0, -0.0, -0.097]], "total_site_moment_bohr_magnetons": 0.0, "start_made_by": "the ideal lattice", "start_angstrom": {"symbols": ["Au", "Au", "Au", "Au", "Au", "Au", "Au", "Au", "Au", "Au", "Au", "Au", "Au", "Au", "Au", "Au", "Au", "Au", "Au", "Au", "Au", "Au", "Au", "Au"], "cell": [[5.832217, -0.0, -0.0], [2.916108, 5.050848, -0.0], [0.0, -0.0, 14.285955]], "positions": [[0.0, 0.0, 0.0], [1.458054, 2.525424, -0.0], [2.916108, -0.0, -0.0], [4.374163, 2.525424, -0.0], [1.458054, 0.841808, 2.380993], [2.916108, 3.367232, 2.380993], [4.374163, 0.841808, 2.380993], [5.832217, 3.367232, 2.380993], [2.916108, 1.683616, 4.761985], [4.374163, 4.20904, 4.761985], [5.832217, 1.683616, 4.761985], [7.290271, 4.20904, 4.761985], [4.374163, 2.525424, 7.142978], [2.916108, -0.0, 7.142978], [1.458054, 2.525424, 7.142978], [-0.0, -0.0, 7.142978], [5.832217, 3.367232, 9.52397], [4.374163, 0.841808, 9.52397], [2.916108, 3.367232, 9.52397], [1.458054, 0.841808, 9.52397], [7.290271, 4.20904, 11.904963], [5.832217, 1.683616, 11.904963], [4.374163, 4.20904, 11.904963], [2.916108, 1.683616, 11.904963]]}, "relaxed_by_dft_angstrom": {"symbols": ["Au", "Au", "Au", "Au", "Au", "Au", "Au", "Au", "Au", "Au", "Au", "Au", "Au", "Au", "Au", "Au", "Au", "Au", "Au", "Au", "Au", "Au", "Au", "Au"], "cell": [[5.832217, 0.0, 0.0], [2.916108, 5.050848, 0.0], [0.0, 0.0, 14.285955]], "positions": [[0.0, 0.0, 0.0], [1.458054, 2.525424, 0.0], [2.916109, 0.0, 0.0], [4.374163, 2.525424, 0.0], [1.458054, 0.841808, 2.380993], [2.916108, 3.367232, 2.380993], [4.374163, 0.841808, 2.380993], [5.832217, 3.367232, 2.380993], [2.916108, 1.683616, 4.761985], [4.374162, 4.20904, 4.761985], [5.832217, 1.683616, 4.761985], [7.290271, 4.20904, 4.761985], [4.374163, 2.525424, 7.142978], [2.916109, 0.0, 7.142978], [1.458054, 2.525424, 7.142978], [0.0, 0.0, 7.142978], [5.832217, 3.367232, 9.52397], [4.374163, 0.841808, 9.52397], [2.916108, 3.367232, 9.52397], [1.458054, 0.841808, 9.52397], [7.290271, 4.20904, 11.904963], [5.832217, 1.683616, 11.904963], [4.374162, 4.20904, 11.904963], [2.916108, 1.683616, 11.904963]]}}, {"cell": "close-packed stack, pure, with a fault", "dft_version": "0.2.0", "k_mesh": [15, 15, 5], "energy_eV": -315924.04367956345, "stress_GPa": [[0.1428, 0.0055, 0.0061], [0.0055, 0.1492, -0.0035], [0.0061, -0.0035, -0.6227]], "total_site_moment_bohr_magnetons": 0.0, "start_made_by": "the ideal lattice", "start_angstrom": {"symbols": ["Au", "Au", "Au", "Au", "Au", "Au", "Au", "Au", "Au", "Au", "Au", "Au", "Au", "Au", "Au", "Au", "Au", "Au", "Au", "Au", "Au", "Au", "Au", "Au"], "cell": [[5.832217, -0.0, -0.0], [2.916108, 5.050848, -0.0], [-1.458054, 0.841808, 14.285955]], "positions": [[0.0, 0.0, 0.0], [1.458054, 2.525424, -0.0], [2.916108, -0.0, -0.0], [4.374163, 2.525424, -0.0], [1.458054, 0.841808, 2.380993], [2.916108, 3.367232, 2.380993], [4.374163, 0.841808, 2.380993], [5.832217, 3.367232, 2.380993], [2.916108, 1.683616, 4.761985], [4.374163, 4.20904, 4.761985], [5.832217, 1.683616, 4.761985], [7.290271, 4.20904, 4.761985], [4.374163, 2.525424, 7.142978], [5.832217, 5.050848, 7.142978], [1.458054, 2.525424, 7.142978], [2.916108, 5.050848, 7.142978], [5.832217, 3.367232, 9.52397], [4.374163, 0.841808, 9.52397], [2.916108, 3.367232, 9.52397], [1.458054, 0.841808, 9.52397], [1.458054, 4.20904, 11.904963], [0.0, 1.683616, 11.904963], [4.374163, 4.20904, 11.904963], [2.916108, 1.683616, 11.904963]]}, "relaxed_by_dft_angstrom": {"symbols": ["Au", "Au", "Au", "Au", "Au", "Au", "Au", "Au", "Au", "Au", "Au", "Au", "Au", "Au", "Au", "Au", "Au", "Au", "Au", "Au", "Au", "Au", "Au", "Au"], "cell": [[5.832217, 0.0, 0.0], [2.916108, 5.050848, 0.0], [-1.458054, 0.841808, 14.285955]], "positions": [[-7.6e-05, 4.4e-05, 0.008715], [1.457978, 2.525468, 0.008715], [2.916033, 4.4e-05, 0.008715], [4.374087, 2.525468, 0.008715], [1.45807, 0.841799, 2.394103], [2.916124, 3.367223, 2.394103], [4.374178, 0.841799, 2.394103], [5.832232, 3.367223, 2.394103], [2.916099, 1.683621, 4.766628], [4.374153, 4.209045, 4.766628], [5.832208, 1.683621, 4.766628], [7.290262, 4.209045, 4.766628], [4.374172, 2.525419, 7.138335], [5.832226, 5.050843, 7.138335], [1.458063, 2.525419, 7.138335], [2.916117, 5.050843, 7.138335], [5.832201, 3.367241, 9.51086], [4.374147, 0.841817, 9.51086], [2.916093, 3.367241, 9.51086], [1.458039, 0.841817, 9.51086], [1.45813, 4.208996, 11.896248], [7.6e-05, 1.683572, 11.896248], [4.374238, 4.208996, 11.896248], [2.916184, 1.683572, 11.896248]]}}, {"cell": "close-packed stack, one Sc, with no fault", "k_mesh": [15, 15, 5], "energy_eV": -304903.31992164016, "stress_GPa": [[-0.1843, 0.0, -0.0], [0.0, -0.1843, -0.0], [-0.0, -0.0, 0.0195]], "total_site_moment_bohr_magnetons": 0.0, "start_made_by": "the ideal lattice", "start_angstrom": {"symbols": ["Sc", "Au", "Au", "Au", "Au", "Au", "Au", "Au", "Au", "Au", "Au", "Au", "Au", "Au", "Au", "Au", "Au", "Au", "Au", "Au", "Au", "Au", "Au", "Au"], "cell": [[5.840702, 0.0, -0.0], [2.920351, 5.058196, -0.0], [0.0, -0.0, 14.30674]], "positions": [[0.0, 0.0, 0.0], [1.460176, 2.529098, -0.0], [2.920351, 0.0, -0.0], [4.380527, 2.529098, -0.0], [1.460176, 0.843033, 2.384457], [2.920351, 3.372131, 2.384457], [4.380527, 0.843033, 2.384457], [5.840702, 3.372131, 2.384457], [2.920351, 1.686065, 4.768913], [4.380527, 4.215164, 4.768913], [5.840702, 1.686065, 4.768913], [7.300878, 4.215164, 4.768913], [4.380527, 2.529098, 7.15337], [2.920351, -0.0, 7.15337], [1.460176, 2.529098, 7.15337], [-0.0, -0.0, 7.15337], [5.840702, 3.372131, 9.537826], [4.380527, 0.843033, 9.537826], [2.920351, 3.372131, 9.537826], [1.460176, 0.843033, 9.537826], [7.300878, 4.215164, 11.922283], [5.840702, 1.686065, 11.922283], [4.380527, 4.215164, 11.922283], [2.920351, 1.686065, 11.922283]]}, "relaxed_by_dft_angstrom": {"symbols": ["Sc", "Au", "Au", "Au", "Au", "Au", "Au", "Au", "Au", "Au", "Au", "Au", "Au", "Au", "Au", "Au", "Au", "Au", "Au", "Au", "Au", "Au", "Au", "Au"], "cell": [[5.840702, 0.0, 0.0], [2.920351, 5.058196, 0.0], [0.0, 0.0, 14.30674]], "positions": [[0.0, 0.0, -0.0], [1.460176, 2.529098, -0.0], [2.920351, 0.0, -0.0], [4.380527, 2.529098, -0.0], [1.449465, 0.836849, 2.360223], [2.920351, 3.384498, 2.360223], [4.391237, 0.836849, 2.360223], [5.840702, 3.372131, 2.407047], [2.920351, 1.686066, 4.77789], [4.378302, 4.216448, 4.769721], [5.840702, 1.683497, 4.769721], [7.303102, 4.216448, 4.769721], [4.380527, 2.529098, 7.15337], [2.920351, 0.0, 7.15337], [1.460176, 2.529098, 7.15337], [0.0, 0.0, 7.15337], [5.840702, 3.372131, 9.528849], [4.382751, 0.841749, 9.537018], [2.920351, 3.374699, 9.537018], [1.457951, 0.841749, 9.537018], [7.311588, 4.221347, 11.946517], [5.840702, 1.673698, 11.946517], [4.369816, 4.221347, 11.946517], [2.920351, 1.686066, 11.899693]]}}, {"cell": "close-packed stack, one Sc in layer 1 from a fault", "k_mesh": [15, 15, 5], "energy_eV": -304903.261748391, "stress_GPa": [[-0.0645, 0.024, 0.0688], [0.024, -0.0368, -0.0397], [0.0688, -0.0397, -0.4104]], "total_site_moment_bohr_magnetons": 0.0, "start_made_by": "the ideal lattice", "start_angstrom": {"symbols": ["Sc", "Au", "Au", "Au", "Au", "Au", "Au", "Au", "Au", "Au", "Au", "Au", "Au", "Au", "Au", "Au", "Au", "Au", "Au", "Au", "Au", "Au", "Au", "Au"], "cell": [[5.840702, 0.0, -0.0], [2.920351, 5.058196, -0.0], [-1.460176, 0.843033, 14.30674]], "positions": [[0.0, 0.0, 0.0], [1.460176, 2.529098, -0.0], [2.920351, 0.0, -0.0], [4.380527, 2.529098, -0.0], [1.460176, 0.843033, 2.384457], [2.920351, 3.372131, 2.384457], [4.380527, 0.843033, 2.384457], [5.840702, 3.372131, 2.384457], [2.920351, 1.686065, 4.768913], [4.380527, 4.215164, 4.768913], [5.840702, 1.686065, 4.768913], [7.300878, 4.215164, 4.768913], [4.380527, 2.529098, 7.15337], [5.840702, 5.058196, 7.15337], [1.460176, 2.529098, 7.15337], [2.920351, 5.058196, 7.15337], [5.840702, 3.372131, 9.537826], [4.380527, 0.843033, 9.537826], [2.920351, 3.372131, 9.537826], [1.460176, 0.843033, 9.537826], [1.460176, 4.215164, 11.922283], [-0.0, 1.686065, 11.922283], [4.380527, 4.215164, 11.922283], [2.920351, 1.686065, 11.922283]]}, "relaxed_by_dft_angstrom": {"symbols": ["Sc", "Au", "Au", "Au", "Au", "Au", "Au", "Au", "Au", "Au", "Au", "Au", "Au", "Au", "Au", "Au", "Au", "Au", "Au", "Au", "Au", "Au", "Au", "Au"], "cell": [[5.840702, 0.0, 0.0], [2.920351, 5.058196, 0.0], [-1.460176, 0.843033, 14.30674]], "positions": [[-0.003683, 0.002127, -0.002137], [1.458689, 2.529956, 0.004075], [2.918548, -0.001667, 0.010593], [4.381069, 2.531494, 0.010593], [1.455929, 0.833973, 2.372608], [2.926074, 3.380339, 2.372608], [4.399525, 0.832064, 2.37735], [5.84399, 3.370233, 2.403706], [2.923276, 1.684377, 4.790224], [4.383039, 4.213713, 4.776208], [5.846951, 1.684017, 4.767805], [7.305776, 4.210776, 4.767805], [4.385699, 2.528347, 7.151189], [5.843939, 5.054092, 7.151189], [1.457116, 2.530865, 7.155065], [2.917881, 5.059622, 7.146424], [5.842494, 3.371096, 9.531298], [4.376116, 0.84558, 9.533498], [2.915327, 3.370724, 9.518929], [1.458882, 0.848087, 9.518929], [1.456377, 4.233376, 11.937696], [-0.017671, 1.680249, 11.937696], [4.376222, 4.217649, 11.892214], [2.91827, 1.687267, 11.941834]]}}, {"cell": "close-packed stack, one Sc in layer 2 from a fault", "k_mesh": [15, 15, 5], "energy_eV": -304903.28738205385, "stress_GPa": [[-0.0688, 0.0137, 0.0538], [0.0137, -0.053, -0.0311], [0.0538, -0.0311, -0.3473]], "total_site_moment_bohr_magnetons": 0.0, "start_made_by": "the ideal lattice", "start_angstrom": {"symbols": ["Au", "Au", "Au", "Au", "Sc", "Au", "Au", "Au", "Au", "Au", "Au", "Au", "Au", "Au", "Au", "Au", "Au", "Au", "Au", "Au", "Au", "Au", "Au", "Au"], "cell": [[5.840702, 0.0, -0.0], [2.920351, 5.058196, -0.0], [-1.460176, 0.843033, 14.30674]], "positions": [[0.0, 0.0, 0.0], [1.460176, 2.529098, -0.0], [2.920351, 0.0, -0.0], [4.380527, 2.529098, -0.0], [1.460176, 0.843033, 2.384457], [2.920351, 3.372131, 2.384457], [4.380527, 0.843033, 2.384457], [5.840702, 3.372131, 2.384457], [2.920351, 1.686065, 4.768913], [4.380527, 4.215164, 4.768913], [5.840702, 1.686065, 4.768913], [7.300878, 4.215164, 4.768913], [4.380527, 2.529098, 7.15337], [5.840702, 5.058196, 7.15337], [1.460176, 2.529098, 7.15337], [2.920351, 5.058196, 7.15337], [5.840702, 3.372131, 9.537826], [4.380527, 0.843033, 9.537826], [2.920351, 3.372131, 9.537826], [1.460176, 0.843033, 9.537826], [1.460176, 4.215164, 11.922283], [-0.0, 1.686065, 11.922283], [4.380527, 4.215164, 11.922283], [2.920351, 1.686065, 11.922283]]}, "relaxed_by_dft_angstrom": {"symbols": ["Au", "Au", "Au", "Au", "Sc", "Au", "Au", "Au", "Au", "Au", "Au", "Au", "Au", "Au", "Au", "Au", "Au", "Au", "Au", "Au", "Au", "Au", "Au", "Au"], "cell": [[5.840702, 0.0, 0.0], [2.920351, 5.058196, 0.0], [-1.460176, 0.843033, 14.30674]], "positions": [[0.005119, 0.005255, 0.037154], [1.458184, 2.522038, 0.037154], [2.905937, 0.008322, 0.031633], [4.383459, 2.527405, -0.03058], [1.459688, 0.843314, 2.384921], [2.921825, 3.37128, 2.395327], [4.380054, 0.844133, 2.395208], [5.839513, 3.37199, 2.395208], [2.913598, 1.678256, 4.746573], [4.383914, 4.224917, 4.746573], [5.855127, 1.677737, 4.749306], [7.299528, 4.215943, 4.798776], [4.381236, 2.528689, 7.163534], [5.838558, 5.059434, 7.159421], [1.464332, 2.524874, 7.145946], [2.926088, 5.056709, 7.145946], [5.844575, 3.369114, 9.527143], [4.385075, 0.841187, 9.527143], [2.916603, 3.374295, 9.530867], [1.455361, 0.845813, 9.527243], [1.454037, 4.218708, 11.916013], [-0.004309, 1.688554, 11.92713], [4.382836, 4.217484, 11.904878], [2.919497, 1.682905, 11.904878]]}}, {"cell": "close-packed stack, one Sc in layer 3 from a fault", "k_mesh": [15, 15, 5], "energy_eV": -304903.2803580057, "stress_GPa": [[-0.0511, 0.0092, 0.0465], [0.0092, -0.0405, -0.0268], [0.0465, -0.0268, -0.3917]], "total_site_moment_bohr_magnetons": 0.0, "start_made_by": "the ideal lattice", "start_angstrom": {"symbols": ["Au", "Au", "Au", "Au", "Au", "Au", "Au", "Au", "Sc", "Au", "Au", "Au", "Au", "Au", "Au", "Au", "Au", "Au", "Au", "Au", "Au", "Au", "Au", "Au"], "cell": [[5.840702, 0.0, -0.0], [2.920351, 5.058196, -0.0], [-1.460176, 0.843033, 14.30674]], "positions": [[0.0, 0.0, 0.0], [1.460176, 2.529098, -0.0], [2.920351, 0.0, -0.0], [4.380527, 2.529098, -0.0], [1.460176, 0.843033, 2.384457], [2.920351, 3.372131, 2.384457], [4.380527, 0.843033, 2.384457], [5.840702, 3.372131, 2.384457], [2.920351, 1.686065, 4.768913], [4.380527, 4.215164, 4.768913], [5.840702, 1.686065, 4.768913], [7.300878, 4.215164, 4.768913], [4.380527, 2.529098, 7.15337], [5.840702, 5.058196, 7.15337], [1.460176, 2.529098, 7.15337], [2.920351, 5.058196, 7.15337], [5.840702, 3.372131, 9.537826], [4.380527, 0.843033, 9.537826], [2.920351, 3.372131, 9.537826], [1.460176, 0.843033, 9.537826], [1.460176, 4.215164, 11.922283], [-0.0, 1.686065, 11.922283], [4.380527, 4.215164, 11.922283], [2.920351, 1.686065, 11.922283]]}, "relaxed_by_dft_angstrom": {"symbols": ["Au", "Au", "Au", "Au", "Au", "Au", "Au", "Au", "Sc", "Au", "Au", "Au", "Au", "Au", "Au", "Au", "Au", "Au", "Au", "Au", "Au", "Au", "Au", "Au"], "cell": [[5.840702, 0.0, 0.0], [2.920351, 5.058196, 0.0], [-1.460176, 0.843033, 14.30674]], "positions": [[-0.000162, 9.4e-05, -0.005774], [1.465849, 2.525822, 0.001136], [2.920017, 0.003949, 0.014842], [4.37694, 2.527413, 0.014842], [1.465747, 0.850018, 2.420797], [2.917087, 3.363813, 2.420797], [4.368324, 0.850078, 2.419636], [5.842114, 3.371316, 2.372118], [2.920165, 1.686173, 4.769623], [4.380431, 4.215219, 4.772797], [5.840809, 1.685683, 4.773572], [7.301262, 4.215263, 4.773572], [4.374483, 2.521149, 7.123017], [5.844565, 5.067405, 7.123017], [1.473928, 2.521158, 7.126003], [2.919322, 5.058791, 7.175931], [5.839459, 3.372848, 9.54006], [4.376206, 0.845527, 9.534536], [2.923678, 3.369206, 9.519942], [1.464372, 0.841614, 9.519942], [1.462818, 4.213218, 11.910778], [0.003006, 1.68475, 11.910778], [4.375413, 4.218116, 11.921314], [2.914, 1.689732, 11.914121]]}}], "run_times": ["r²SCAN equation of state in the DFT code (1 atoms): 14 s on 16 vCPUs (Intel Xeon).", "vibrations with the learned potential PET-OMat (108 atoms): 68 s on 16 vCPUs (Intel Xeon).", "search for sites, and vibrations, with the learned potential PET-OMat (108 atoms): 111 s on 16 vCPUs (AMD EPYC).", "r²SCAN relaxation, 4 runs (24 to 108 atoms): 36 to 155 s each on 16 vCPUs (AMD EPYC).", "r²SCAN relaxation, 4 runs (24 atoms): 57 to 410 s each on 60 vCPUs (AMD EPYC).", "search for states of lower symmetry with the learned potential PET-OMat (24 atoms): 14 s on 16 vCPUs (Intel Xeon)."]}